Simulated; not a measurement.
{"formula": "Ta3Si", "space_group": "P4_2/n", "property": "a calculation that gave no result", "of": {"calculation": "a search for hops corrected by DFT", "settings": {"ion": "Ta", "by": "interstitial", "directions": 1}}, "method": {"name": "a search for hops corrected by DFT, for the crystal as relaxed in r²SCAN", "program": "UPET 0.3.1, and the DFT code"}, "caution": "The crystal's structure or ground state is in some doubt; see the notes after the results.", "structure": {"origin_choice": 2, "cell": {"a": 10.168, "c": 5.194}, "sites": [["Ta", "8g", 0.0364, 0.563, 0.2357], ["Ta", "8g", 0.104, 0.2312, 0.0244], ["Ta", "8g", 0.1495, 0.6641, 0.7188], ["Si", "8g", 0.045, 0.2194, 0.5308]], "relaxed_in": "r²SCAN", "starting_structure": "a calculated one from the Materials Project"}, "ground_state": {"method": "r²SCAN", "program": "dft", "energy_above_hull_meV_per_atom": 0, "magnetic_order": "none"}, "notes_on_the_results": {"notes": ["No barrier is given for interstitial Ta, since DFT didn't settle the saddle in 10 steps from the learned potential's structure. The search ran in the learned potential PET-MAD, in a supercell of 64 atoms that repeats every 10.4 Å, with the crystal's lattice held. The interstitial is neutral, since the crystal is a metal. As the potential relaxes it in this supercell, without DFT, the interstitial can rest in several forms. Form A is a pair of Ta atoms 2.49 Å apart that share one Ta1 site. Form B, which is 0.68 eV higher, is at (0.75, 0.25, 0.02), with 4 Ta at 2.42 Å and 2 Si at 2.91 Å. Energies are counted from the interstitial's lowest form, and the potential's values, in the same supercell, are in brackets. Those values, all of the potential's other figures below and the lengths of the hops come from structures that the potential relaxed and DFT didn't. The interstitial's hop calculated in r²SCAN is one from form A to form A, in which 4 atoms move together, by 2.01, 1.84, 0.83 and 0.83 Å, with its saddle at 1.99 eV (0.57). DFT's steps broke off before they had settled the saddle at 1.99 eV, so that energy is only the last step's, and is no result. The potential's own energies, on structures that it relaxed and DFT didn't, give 0.57 eV in this supercell. Taken as they stand, DFT's give a path along c at 1.99 eV. That figure comes from a run that broke down, so it is no result. In the supercell the potential has 0.57 eV for the saddle that limits its own easiest path, and on the same structures, with no atom moved, a second potential, PET-OMat, has 0.41 eV.", "The remaining notes are on the crystal's structure and ground state.", "Learned potentials relaxed some other structures of this formula and put them higher, and DFT didn't calculate them, so one may still be lower."]}, "run_times": {"this_calculation": ["The learned potential PET-MAD, relaxations and nudged elastic bands for an interstitial's hops, then single points of the smaller cell in PET-OMat (65 atoms, at least 19 paths, minima and saddles relaxed again with 257 atoms): 2.4 h on 16 vCPUs (AMD EPYC).", "The learned potential PET-MAD, finite-difference Hessian to precondition DFT's steps, 2 runs (65 atoms): 57 to 64 s each on 4 vCPUs (Intel Xeon).", "r²SCAN single point, 14 runs (65 atoms, 45 k-points): 67 s to 1.9 min each on 16 vCPUs (AMD EPYC), summing to 20 min.", "Together these used 44 vCPU-hours."]}}